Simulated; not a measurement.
{"formula": "CsCaZnF6", "space_group": "C2/m", "property": "magnetic ground state among collinear orders", "method": {"name": "r²SCAN", "program": "dft", "known_error": "On oxides and halides that come out as metals without a U in our tests, it told rightly whether a magnet has a net moment or is an antiferromagnet in 25 of 44, and gave moments to 32 of 38 that have no magnetic order. Its competing phases and elements may have used any of our builds. Put on one zero, their energies agreed within 0.13 meV per atom in nine of ten, but about one magnetic run in fifty ended in another state."}, "notes": ["The moments are spins alone, and a site's is that within a sphere whose radius is about 0.4 of its atom's shortest bond.", "A label such as F2 counts that element's sites, in the structure's order.", "Without a U, r²SCAN can turn an insulating oxide or halide with moments into a metal.", "r²SCAN can give a metal moments that are too large, or that the real one lacks, and can choose the wrong order."], "caution": "Some of these results are doubtful; see the notes after them.", "values": {"magnetic_order": "ferromagnetic", "kind_of_order_is_decided_in_this_method": false, "net_moment_μB_per_formula_unit": 1.0, "magnetisation_T": 0.079, "site_moments_μB": {"Zn": 0.28, "F2": 0.08, "F3": 0.19, "F4": 0.13}, "spin_polarisation_at_fermi_level_percent": -100, "whole_band_gap_of_the_insulating_spin_eV": 7.13, "list_of_orders": [{"order": "parallel spins", "energy_meV_per_magnetic_atom": 0}, {"order": "spins opposed in none of the Zn–Zn pairs at 3.85 Å and 1/4 at 6.30 Å", "energy_meV_per_magnetic_atom": 5.7}, {"order": "spins opposed in none of the Zn–Zn pairs at 3.85 Å and half at 6.30 Å", "energy_meV_per_magnetic_atom": 16.1}, {"order": "spins opposed in all of the Zn–Zn pairs at 3.85 Å and none at 6.30 Å", "energy_meV_per_magnetic_atom": 28}]}, "structure": {"cell": {"a": 12.312, "b": 7.637, "c": 7.737, "beta": 125.54}, "sites": [["Cs", "4i", 0.3955, 0, 0.6385], ["Ca", "2a", 0, 0, 0], ["Ca", "2c", 0, 0, 0.5], ["Zn", "4e", 0.25, 0.25, 0], ["F", "4i", 0.1029, 0, 0.3441], ["F", "4i", 0.2091, 0, 0.0079], ["F", "8j", 0.1085, 0.2811, 0.0265], ["F", "8j", 0.1243, 0.2404, 0.6966]], "relaxed_in": "r²SCAN", "starting_structure": "a calculated one from the Alexandria database"}, "ground_state": {"method": "r²SCAN", "program": "dft", "energy_above_hull_meV_per_atom": 41}, "notes_on_the_results": {"notes": ["By their coarse meshes of k-points, the list's energies can be several meV off.", "The polarisation is averaged over about 0.1 eV, and is negative since it favours the minority spin.", "The crystal's relaxation began in space group Imma with 18 atoms in the primitive cell, and didn't keep that symmetry.", "The magnetic order is undecided, since the lowest states are too close to rank with confidence. One of them has opposed spins and no net moment, and the values are for another. The pairs that F bridges at over 140° are Zn–F–Zn at 3.82 Å (148°).", "This is the lowest state found from 11 collinear starts. The list's distances and energies, per Zn, are from rougher runs with fewer k-points, on the structure to which parallel spins first relaxed. With the two compared states relaxed and with the full k-points, the best other state of short period (spins opposed in all of the pairs at 3.85 Å and all at 6.30 Å) lies 1.9 meV per Zn higher. An order that turns over less often, as with two layers up and two down, or unevenly, as with one spin in four, lies closer to parallel spins, at +1.6 meV per Zn with the full k-points, but isn't counted as the best other state. The list leaves out further states, from +32 up.", "Parallel spins gain 9.9 meV per Zn by a distortion that changes the crystal's symmetry, to which an opposed order led, and the comparison allows for that.", "The ground state's Fermi level lies about 0.7 eV below a gap of about 6.1 eV, with 2 holes between them for every 18 atoms. It is a half-metal, with its gap in the majority spin."]}}